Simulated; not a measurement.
{"formula": "Sc5Ti3N8", "space_group": "R-3m", "property": "surface energy and work function", "of": {"face": "(0 1 -1 2)", "terminations": ["Sc2Ti2N4, with Sc3TiN4 at 2.19 Å beneath it as cut", "Sc3TiN4, with Sc2Ti2N4 at 2.19 Å beneath it as cut"]}, "method": {"name": "r²SCAN on a slab", "program": "dft", "known_error": "In our r²SCAN tests, work functions were 0.2 eV too low on average and up to 0.7 (37 faces of 16 crystals), and five elements' mean surface energies within 21% of measurement; compounds' are untested."}, "notes": ["The surface stress is rough: in our test on one face of a metal, it went from 0.8 to 1.9 N/m with the mesh and the thickness.", "The slab's two sides differ, so its energy and stress are their means, and any pair of numbers is in the order of the terminations.", "The slab is bare and stoichiometric. A learned potential (PET-OMat) chose its cut and starting positions, from which r²SCAN relaxed it, with its middle held. A reconstruction may have been missed, and no other thickness was tried."], "structure": {"cell": {"a": 6.193, "c": 15.229}, "sites": [["Sc", "3a", 0, 0, 0], ["Sc", "3b", 0, 0, 0.5], ["Sc", "9d", 0.5, 0, 0.5], ["Ti", "9e", 0.5, 0, 0], ["N", "6c", 0, 0, 0.2545], ["N", "18h", 0.1632, 0.8368, 0.5868]], "relaxed_in": "r²SCAN", "starting_structure": "a calculated one from the Alexandria database", "slab": {"atoms": 48, "thickness_A": 13.2, "surface_cell": {"a": 6.19, "b": 6.21, "gamma": 90.0}}}, "values": {"mean_surface_energy_J_per_m2": 1.42, "work_function_eV": [2.5, 2.32], "mean_tensile_surface_stress_averaged_over_directions_N_per_m": 3.4, "outer_atoms_move_out_from_slab_middle_A": [{"N": 0.0, "Sc": -0.01, "Ti": -0.17}, {"N": -0.02, "Ti": -0.2, "Sc": -0.02}]}, "ground_state": {"method": "r²SCAN", "program": "dft", "energy_above_hull_meV_per_atom": 4, "magnetic_order": "none"}, "notes_on_the_results": {"notes": ["The cut breaks 20.8 Sc–Ti (3.10 Å), 15.6 Sc–Sc (3.10 Å), 13.0 Sc–N (2.19 to 2.24 Å), 7.8 Ti–N (2.15 Å) and 5.2 Ti–Ti (3.10 Å) bonds per nm², for the two new faces together."]}, "run_times": {"this_property": ["The learned potential PET-OMat, first guess at the structure, which DFT may not use (16 atoms): 8 s on 4 vCPUs (AMD EPYC).", "The learned potential PET-OMat, screening and relaxations of candidate slabs, 3 runs (at most 112 atoms): from 40 s (1 face) to 1.7 min (13 faces) on 16 vCPUs (AMD EPYC), summing to 3.2 min.", "r²SCAN relaxation in a fixed cell (48 atoms, 36 k-points, cell with vacuum, 5 steps): 46 s on 16 vCPUs (AMD EPYC).", "r²SCAN single point, 2 runs: 31 s (16 atoms, 1,215 k-points) and 58 s (48 atoms, 81 k-points, cell with vacuum) on 16 vCPUs (AMD EPYC).", "r²SCAN relaxation in a fixed cell, 2 runs (48 atoms, 36 k-points, cell with vacuum): 57 s (5 steps) and 94 s (6 steps) on 16 vCPUs (AMD EPYC).", "r²SCAN single point, 4 runs: from 20 s (16 atoms, 1,053 k-points) to 2.3 min (48 atoms, 81 k-points, cell with vacuum) on 16 vCPUs (AMD EPYC), summing to 4.7 min.", "Together these used 3.4 vCPU-hours.", "These runs were for 3 cuts of its faces together."]}}